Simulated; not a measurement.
{"property": "migration barrier of a dopant or an impurity", "host": "ZnS", "host_structure": "zinc-blende", "guest": "O", "defect": "interstitial O", "charge": 0, "unpaired_electrons": 0, "choice_of_charge": "A rough first look in r²SCAN tried the charges +2, 0 and −2, and set aside +2, for which it had no lowest form that held its carriers. This one was taken as the lowest of the rest over part of the gap. It needn't be the stable one at a given Fermi level.", "definition": "The highest point of the lowest path that was found on which the guest can travel without end in at least one direction, counted from the defect's lowest form (a form is a relaxed local minimum), at a fixed charge and spin. As for diffusion in equilibrium, the path needn't pass through that form, though a guest that starts there has to get out of it first. The guest may take a host atom's site while that atom stays beside it (within 3.3 Å for the lowest form, unless the path has a lower one, and about 4.7 Å on the way, or 0.3 Å more in the larger cell). It leaves out the energy to form the defect, and any trapping at others.", "method": "Plane-wave PAW DFT in our DFT code, on the host's r²SCAN lattice, with the supercell fixed and all atoms free. Forms were relaxed from many starts and joined by climbing-image elastic bands, in r²SCAN at 420 eV, in 64 sites with 2×2×2 k-points. The search then went on from its low forms and hops in 216 sites with one mean-value k-point. In all it took 83 relaxations and 71 bands in r²SCAN. r²SCAN's barrier is from single points on the deciding structures, at 520 eV with 2×2×2 k-points. HSE06's adds to each of those the change from r²SCAN to HSE06 in the 64-site cell, where both relaxed the forms and the bands. HSE06 had no search of its own. The barrier has no spin polarisation. Single points at 420 eV, with the searches' k-points, then tested the lowest form and the highest saddle against r²SCAN's triplet and, if that lay under 2.5 eV above, against a start with opposite spins. Warnings about magnetism can come from those. There is no zero-point, thermal, spin–orbit or added dispersion term.", "known_errors": "Against measured barriers of interstitials, r²SCAN missed 13 in covalent semiconductors, mostly silicon, by 0.11 eV on average (at worst 0.75 too low); 5 of H, Li and He in TiO₂, SnO₂ and In₂O₃ by 0.42 eV on average (at worst 1.15 too low); and 10 loosely measured ones, most in nitrides, by 0.43 eV on average (at worst 1.15 too low). HSE06 did about as well. None was of a halogen or in HfO₂, ZrO₂ or Al₂O₃, and a measured barrier can include trapping or be along a harder direction. The search can miss a lower form or path. A second one, with other random starts and twice the effort, moved 3 of 97 barriers by over 0.1 eV. VASP, on the same structures, came within 0.02 eV of 18 r²SCAN barriers of closed-shell defects in hosts with a gap, on average, and 0.11 at worst.", "migration_barrier_eV": {"r2SCAN": 1.45, "HSE06": 1.69}, "r2SCAN_barrier_is_for_travel": "in all three dimensions", "directions": {"about": "These are r²SCAN's as relaxed, and those by extent count from form A. Directions and planes are in the conventional cell, and stand for their equivalents, which together may span more dimensions than one path does. All but the lowest had a lighter search, and so are upper bounds.", "r2SCAN_barriers_by_extent_of_travel_eV": {"in all three dimensions": 1.44}}, "path": {"about": "Structures and energies here are r²SCAN's as relaxed, before the final single points, and energies count from form A. A letter stands for all of a form's copies by symmetry, and a hop may be taken either way. Up to five of the lowest forms are listed, with those on the path. Other atoms than those named may lie well off their sites.", "forms": {"A": {"r2SCAN_energy_eV": 0.0, "is": "O between the sites. Nearest to the guest are 1 S at 1.60 Å and 1 Zn at 1.90 Å."}, "B": {"r2SCAN_energy_eV": 0.02, "is": "O between the sites. Nearest to the guest are 1 S at 1.60 Å and 1 Zn at 1.89 Å."}, "C": {"r2SCAN_energy_eV": 1.1, "is": "O 0.6 Å from a site of S, with a displaced S atom 2.4 Å from it. Nearest to the guest are 3 Zn at 1.92 to 1.97 Å and 1 S at 2.40 Å."}, "D": {"r2SCAN_energy_eV": 1.22, "is": "O on a site of S, with a displaced S atom 3.1 Å from it. Nearest to the guest are 4 Zn at 2.01 to 2.06 Å."}, "E": {"r2SCAN_energy_eV": 2.39, "is": "O between the sites. Nearest to the guest are 4 Zn at 2.01 to 2.18 Å."}}, "hops": [{"hop": 1, "between": ["B", "A"], "largest_moves": "O by 2.0 Å", "r2SCAN_energies_along_it_eV": [0.02, 0.0, 0.02, 0.0, 0.04, 0.11, 0.04, 0.0]}, {"hop": 2, "between": ["B", "B"], "largest_moves": "O by 1.4 Å", "r2SCAN_energies_along_it_eV": [0.02, 0.34, 1.44, 0.34, 0.02], "is_the_highest": true}, {"hop": 3, "between": ["A", "B"], "largest_moves": "O by 1.4 Å", "r2SCAN_energies_along_it_eV": [0.0, 0.02, 0.01, 0.0, 0.02]}], "a_sequence_of_hops_that_repeats": [1, 2, 3], "at_the_highest_saddle": "Nearest to the guest are 1 Zn at 1.86 Å and 2 S at 2.09 Å."}, "r2SCAN_as_relaxed_by_sites_in_the_supercell_eV": {"64": 1.45, "216": 1.44, "64, for the larger cell's form and saddle": 1.45}, "structures": {"about": "The cells are the host's r²SCAN ones. The atoms are those within 4.5 Å of the guest, in Å from it, as r²SCAN relaxed them. The saddle needn't lie beside the lowest form.", "space_group": "F-43m (216)", "conventional_cell_ang": [[5.389, 0.0, 0.0], [0.0, 5.389, 0.0], [0.0, 0.0, 5.389]], "supercell_ang": [[0.0, -16.167, 0.0], [-16.167, 0.0, 0.0], [0.0, 0.0, -16.167]], "lowest_form": ["O 0.00 0.00 0.00", "S 0.56 -1.38 -0.58", "Zn -1.31 0.45 1.29", "Zn 1.80 0.21 -1.82", "S 0.24 1.65 2.53", "S -2.55 1.65 -0.26", "Zn 1.69 -2.57 1.06", "Zn -1.09 -2.57 -1.71", "S 2.97 1.53 -0.31", "S 0.29 1.53 -2.99", "Zn 1.58 2.85 1.05", "Zn -1.07 2.85 -1.60", "S -2.46 -1.16 2.44", "S 2.94 -1.14 2.40", "S -2.42 -1.14 -2.96", "Zn 1.59 0.22 3.76", "Zn -3.79 0.22 -1.61", "S 0.26 4.23 -0.28", "Zn 4.31 0.19 1.05", "Zn -1.07 0.19 -4.33"], "highest_saddle": ["O 0.00 0.00 0.00", "Zn -1.86 0.00 0.00", "S 0.13 1.47 1.47", "S 0.13 -1.47 -1.47", "Zn 1.38 0.01 2.73", "Zn 1.38 -2.73 -0.01", "Zn 1.38 2.73 0.01", "Zn 1.38 -0.01 -2.73", "S 2.68 -1.35 1.35", "S 2.68 1.35 -1.35", "S -2.86 -1.41 1.41", "S -2.86 1.41 -1.41", "Zn 4.01 0.00 0.00", "Zn -1.35 -2.69 2.69", "Zn -1.35 2.69 -2.69", "Zn -1.40 -2.71 -2.71", "Zn -1.40 2.72 2.71", "S -0.02 -1.34 4.03", "S -0.02 -4.03 1.34", "S -0.02 4.03 -1.34", "S -0.02 1.34 -4.03"]}, "warnings_in_any_run_including_those_set_aside": {"cutoff_below_recommended": "The cutoff of 420 eV is below the recommended 500 eV.", "neb_end_point": "The last end point is at least 0.015 eV higher than another geometry on the same side of the energy maximum, so the barrier from this end point is underestimated.", "barrier_in_doubt": "The path is highest at an end point, so it has no barrier, to the accuracy of force_tolerance.", "lost_moment": "An atom or the cell lost its initial magnetic moment."}, "run_times": ["a first look at one charge, with several r²SCAN relaxations side by side, in our DFT code (65 atoms): 684 s on 16 vCPUs (AMD EPYC).", "a stretch of the search, which is many r²SCAN relaxations and elastic bands, in our DFT code, 4 runs (65 to 217 atoms): 3,397 to 6,429 s each on 16 vCPUs (AMD EPYC).", "r²SCAN single point, in our DFT code, 2 runs (65 atoms): 43 to 75 s each on 16 vCPUs (AMD EPYC).", "r²SCAN single point, at the higher cutoff and on the finer mesh, in our DFT code, 3 runs (217 atoms): 256 to 292 s each on 16 vCPUs (AMD EPYC).", "relaxations in r²SCAN and then in HSE06, in our DFT code, 2 runs (65 atoms): 201 to 243 s each on 16 vCPUs (AMD EPYC).", "elastic bands in r²SCAN and then in HSE06, with their ends' relaxations, in our DFT code (65 atoms): 760 s on 16 vCPUs (AMD EPYC).", "HSE06 single point, in our DFT code (65 atoms): 125 s on 16 vCPUs (AMD EPYC).", "r²SCAN single points that test a closed shell against spin-polarised states, in our DFT code (217 atoms): 618 s on 16 vCPUs (AMD EPYC).", "r²SCAN and HSE06 single points that test a closed shell against spin-polarised states, in our DFT code, 2 runs (65 atoms): 512 to 591 s each on 16 vCPUs (AMD EPYC)."]}